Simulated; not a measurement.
{"formula": "CdCO3", "space_group": "R-3c", "property": "relaxed structure and ground state", "method": {"name": "LAK", "program": "VASP 6.6.1", "in_general": "The crystal is relaxed with density functional theory in VASP, a plane-wave PAW code, using LAK, a meta-GGA functional, with spin. DFT starts from a learned potential's guess (PET-MAD or PET-OMat) where that lies near the starting structure, and from the starting structure too where the guess goes far. A few collinear magnetic orders are tried wherever a moment survives, and the relaxation keeps the starting symmetry unless such an order lowers it. All this is at 0 K, for perfectly ordered crystals, without zero-point energy, spin–orbit coupling, a Hubbard U or long-range dispersion forces. VASP gives the energies, forces and stresses, and our own optimiser moves the atoms and the cell, with the stress corrected for the finite cutoff."}, "values": {"volume_Å3_per_atom": 11.78, "density_g_per_cm3": 4.86, "formation_energy_eV_per_atom": -1.597, "band_gap_eV": 3.37, "least_direct_gap_eV": 4.34, "magnetic_order": "none"}, "structure": {"cell": {"a": 4.981, "c": 16.447}, "sites": [["Cd", "6b", 0, 0, 0], ["C", "6a", 0, 0, 0.25], ["O", "18e", 0.2587, 0, 0.25]], "relaxed_in": "LAK", "starting_structure": "a measured one from the Crystallography Open Database", "before_relaxation": {"space_group": "R-3c", "cell": {"a": 4.92, "c": 16.298}, "sites": [["Cd", "6b", 0, 0, 0], ["C", "6a", 0, 0, 0.25], ["O", "18e", 0.2614, 0, 0.25]]}}, "measured": ["Measured at an unlisted temperature: a = 4.920 Å and c = 16.298 Å (American Mineralogist 46, 1283, 1961; COD 9000100). The relaxed volume is 3.4% larger. In the measured cell, the relaxed fractional coordinates put every atom within 0.02 Å of its measured place."], "notes_on_the_results": {"notes": ["Relaxed CdCO₃: space group R-3c, 10 atoms in the primitive cell, 11.78 Å³ per atom, 4.86 g/cm³", "Neighbours: Cd has 6 O at 2.32 Å [CdO₆ octahedron]. C has 3 O at 1.29 Å. O has 1 C at 1.29 Å and 2 Cd at 2.32 Å. The shortest Cd–Cd distance is 3.97 Å.", "Formation energy: −1.597 eV per atom, from hcp Cd (space group P6_3/mmc), graphite (space group P6_3/mmc) and O₂ molecules.", "Magnetism: no moments survive from a start with parallel spins.", "Band gap (LAK): 3.37 eV, indirect, from the zone-boundary point k = (0, 0.5, 1) to Γ. The least direct gap is 4.34 eV, at a point near k = (0.04, 0.03, 0). Here k is in the reciprocal axes of the conventional cell."]}, "run_times": {"this_calculation": ["VASP, LAK single point, 2 runs (10 atoms): 81 s (50 k-points, spin-polarised, light settings) and 1.9 min (196 k-points) on 4 vCPUs (AMD EPYC).", "The learned potential PET-OMat, finite-difference Hessian to precondition DFT's relaxation (10 atoms): 5 s on 4 vCPUs (AMD EPYC).", "VASP, LAK relaxation (10 atoms, 50 k-points, 3 steps): 2.8 min on 4 vCPUs (AMD EPYC).", "VASP, LAK single point with band energies, 2 runs (10 atoms, 108 k-points): 3.0 min (bands at 38 k-points) and 7.5 min (bands at 149 k-points) on 4 vCPUs (AMD EPYC).", "Together these used 66 vCPU-minutes."]}}